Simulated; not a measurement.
{"formula": "CsMgZnF6", "space_group": "Imma", "property": "magnetic ground state among collinear orders", "method": {"name": "r²SCAN", "program": "dft", "known_error": "On oxides and halides that come out as metals without a U in our tests, it told rightly whether a magnet has a net moment or is an antiferromagnet in 25 of 44, and gave moments to 32 of 38 that have no magnetic order. Its competing phases and elements may have used any of our builds. Put on one zero, their energies agreed within 0.13 meV per atom in nine of ten, but about one magnetic run in fifty ended in another state."}, "notes": ["The moments are spins alone, and a site's is that within a sphere whose radius is about 0.4 of its atom's shortest bond.", "A label such as F1 counts that element's sites, in the structure's order.", "Without a U, r²SCAN can turn an insulating oxide or halide with moments into a metal.", "r²SCAN can give a metal moments that are too large, or that the real one lacks, and can choose the wrong order."], "caution": "Some of these results are doubtful; see the notes after them.", "structure": {"cell": {"a": 7.179, "b": 7.417, "c": 10.196}, "sites": [["Cs", "4e", 0, 0.25, 0.6221], ["Mg", "4c", 0.25, 0.25, 0.25], ["Zn", "4a", 0, 0, 0], ["F", "4e", 0, 0.25, 0.3213], ["F", "4e", 0, 0.25, 0.9362], ["F", "16j", 0.1906, 0.0513, 0.125]], "relaxed_in": "r²SCAN", "starting_structure": "a calculated one from the Alexandria database"}, "values": {"magnetic_order": "ferromagnetic", "kind_of_order_is_decided_in_this_method": true, "net_moment_μB_per_formula_unit": 1.0, "magnetisation_T": 0.086, "site_moments_μB": {"Zn": 0.29, "F1": 0.05, "F2": 0.13, "F3": 0.13}, "spin_polarisation_at_fermi_level_percent": -100, "whole_band_gap_of_the_insulating_spin_eV": 7.39, "list_of_orders": [{"order": "parallel spins", "energy_meV_per_magnetic_atom": 0}, {"order": "spins opposed in none of the Zn–Zn pairs at 3.71 Å, half at 6.24 Å and none at 7.18 Å", "energy_meV_per_magnetic_atom": 8.7}, {"order": "spins opposed in none of the Zn–Zn pairs at 3.71 Å, half at 6.24 Å and all at 7.18 Å", "energy_meV_per_magnetic_atom": 13.5}, {"order": "spins opposed in none of the Zn–Zn pairs at 3.71 Å, all at 6.24 Å and none at 7.18 Å", "energy_meV_per_magnetic_atom": 23}, {"order": "spins opposed in all of the Zn–Zn pairs at 3.71 Å, none at 6.24 Å and none at 7.18 Å", "energy_meV_per_magnetic_atom": 43}]}, "ground_state": {"method": "r²SCAN", "program": "dft", "energy_above_hull_meV_per_atom": 13}, "notes_on_the_results": {"notes": ["By their coarse meshes of k-points, the list's energies can be several meV off.", "The polarisation is averaged over about 0.1 eV, and is negative since it favours the minority spin.", "The pairs that F bridges at over 140° are Zn–F–Zn at 3.71 Å (141°).", "This is the lowest state found from 11 collinear starts. The list's distances and energies, per Zn, are from rougher runs with fewer k-points, on the structure relaxed from parallel spins. With the two compared states relaxed and with the full k-points, the best other state of short period (spins opposed in none of the pairs at 3.71 Å, half at 6.24 Å and all at 7.18 Å) lies 10.9 meV per Zn higher. An order that turns over less often, as with two layers up and two down, or unevenly, as with one spin in four, lies closer to parallel spins, at +8.6 meV per Zn with the full k-points, but isn't counted as the best other state. The list leaves out further states, from +39 up.", "It is a half-metal, with its gap in the majority spin."]}}